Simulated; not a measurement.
{"material": "amorphous Zr₇₂Al₂₈", "family": "amorphous metals", "design": {"base": "Zr", "second": "Al", "second_percent": 28, "third": null, "third_percent": 0, "fourth": null, "fourth_percent": 0}, "nominal_atomic_percent": {"Al": 28.0, "Zr": 72.0}, "method": "One cell of this glass, which learned potentials quenched from the melt and DFT then relaxed. One cell's values scatter about the glass's. So fast a quench leaves more disorder than a real glass has, and the composition may really crystallise or unmix. VASP then calculated the cells in r²SCAN at one k-point, without spin. A cell counts as relaxed if no force is over 0.15 eV/Å. For the moduli, our DFT code relaxed the atoms of this cell further, to a tolerance of 0.01 eV/Å, in r²SCAN at one k-point, at VASP's volume and with spin treated as in VASP. No atom moved by more than 0.03 Å. Our DFT code then relaxed the atoms again under each of six strains, at ±1%. A cell gives no moduli if an atom then moves by over 0.15 Å. One k-point is coarse for a metal, so a finer mesh could move the moduli either way. The moduli are Voigt's averages, an upper bound. Neighbours are counted within the mean of their solid-angle shells, and their means are over the atoms. The mean bond length averages each kind of bond's median. The formation energy is from the elements' crystals and molecules, whose runs had their own cutoff and k-meshes, with no correction.", "check_against_measurements": {"summary": "Against measurements on amorphous metals, this method's mean error, and its root-mean-square error in a change, were: density 3% high and 9% (31 cases); Young's modulus 9% low and 17% (58 cases, and 2 with no value). Over amorphous materials of all sorts, they were 1% high and 2% for 50 bond lengths, and 1% high and 13% for 53 coordination numbers. No formation energy or thermal conductivity was compared. Magnetisations were compared almost only for alloys rich in Fe, Co and Ni. The spins start parallel, so a dilute alloy can keep a moment here and really be no ferromagnet, as Co₄₅Y₅₅ did, with 0.12 T. Moduli for which DFT relaxed the atoms under strain, as here, weren't compared with measurements. In those that were, a learned potential proposed how the atoms shift, which relaxes them less fully, and so gives stiffer values. So this record's method is probably further below measured moduli, on average, than that comparison shows.", "properties": {"density": {"bar": "missed, with an error in a change of 9%, against a bar of 5.5% and 80% for predicting no change", "least_change_taken_as_resolved": "10%"}, "Young's modulus": {"bar": "unchecked", "least_change_taken_as_resolved": "22%"}}}, "atoms_in_the_cell": {"Al": 28, "Zr": 72}, "density_g_per_cm3": 5.733, "youngs_modulus_gpa": 82.639, "mean_coordination": 12.34, "mean_bond_length_angstrom": 3.118, "formation_energy_ev_per_atom": -0.171, "bulk_modulus_gpa": 96.146, "shear_modulus_gpa": 30.455, "failures": [], "structure_from_the_learned_potential": {"cubic_cell_side_angstrom": 12.865, "positions_angstrom": {"Al": [[3.019, 6.809, 7.363], [0.489, 5.675, 7.015], [4.75, 1.899, 7.896], [4.046, 4.435, 11.136], [7.266, 10.888, 9.161], [8.604, 11.903, 1.688], [2.029, 11.309, 4.906], [4.56, 10.187, 0.276], [5.887, 12.114, 1.64], [9.298, 5.794, 9.593], [6.015, 3.997, 0.007], [11.23, 0.279, 8.931], [2.403, 0.387, 7.687], [1.775, 1.322, 5.368], [12.724, 10.077, 8.829], [9.624, 10.124, 12.747], [11.346, 11.548, 1.571], [5.916, 10.658, 6.921], [2.039, 4.921, 9.211], [10.343, 2.939, 9.025], [1.678, 8.65, 3.472], [9.666, 7.728, 0.829], [0.982, 7.652, 9.119], [4.828, 7.47, 3.023], [9.408, 7.079, 5.336], [7.578, 1.243, 0.427], [7.664, 6.029, 7.253], [10.401, 2.715, 3.811]], "Zr": [[0.594, 6.02, 2.14], [8.096, 4.265, 4.923], [0.731, 7.027, 11.921], [12.598, 12.207, 6.577], [10.009, 10.604, 9.728], [12.266, 8.697, 1.3], [5.159, 9.55, 10.534], [1.605, 10.896, 1.358], [3.328, 5.332, 1.045], [10.094, 12.449, 4.202], [5.26, 5.878, 5.566], [11.134, 5.135, 12.74], [12.225, 7.207, 4.71], [7.753, 1.352, 3.633], [7.9, 8.457, 11.058], [10.45, 1.494, 1.256], [3.953, 8.984, 5.559], [7.771, 6.67, 2.747], [5.562, 8.003, 7.996], [6.894, 8.427, 5.082], [2.107, 9.806, 11.125], [10.561, 5.599, 2.965], [12.359, 10.418, 3.977], [2.739, 3.209, 3.359], [1.221, 4.212, 11.998], [9.087, 11.637, 6.99], [7.656, 3.326, 8.04], [5.346, 2.798, 5.195], [3.816, 12.718, 12.243], [5.621, 4.704, 2.806], [12.285, 10.784, 11.767], [2.901, 0.278, 2.644], [0.939, 8.808, 6.367], [5.799, 2.027, 10.696], [5.288, 1.943, 2.012], [0.038, 3.756, 4.888], [8.418, 3.739, 1.763], [2.451, 6.054, 4.531], [0.165, 2.479, 7.943], [7.008, 11.63, 11.839], [10.098, 1.725, 6.483], [4.721, 12.303, 9.289], [8.822, 3.141, 11.396], [10.503, 4.761, 6.785], [9.95, 0.03, 11.86], [7.046, 11.318, 4.21], [2.718, 3.658, 6.658], [8.205, 5.803, 12.434], [11.211, 7.48, 7.958], [4.408, 12.754, 5.553], [4.168, 10.348, 3.084], [4.837, 4.699, 8.375], [11.028, 8.001, 10.974], [1.053, 12.531, 10.04], [7.052, 9.357, 1.463], [3.521, 7.156, 10.449], [8.377, 0.719, 9.412], [8.434, 8.639, 7.945], [2.686, 2.147, 9.981], [5.522, 7.108, 0.097], [12.666, 0.703, 3.476], [0.576, 0.608, 0.346], [9.562, 9.315, 3.27], [6.474, 5.801, 10.196], [3.146, 2.47, 0.147], [12.098, 5.098, 9.788], [12.751, 3.238, 1.847], [2.866, 10.167, 8.106], [6.985, 0.601, 6.7], [2.772, 8.168, 0.91], [12.027, 2.164, 11.174], [10.789, 9.602, 6.275]]}}, "structure_relaxed_by_dft": {"cubic_cell_side_angstrom": 12.849, "positions_angstrom": {"Al": [[2.969, 6.736, 7.324], [0.459, 5.705, 6.991], [4.756, 1.888, 7.916], [4.06, 4.543, 11.168], [7.205, 11.169, 9.078], [8.59, 11.893, 1.685], [1.967, 11.228, 4.701], [4.583, 10.195, 0.144], [5.924, 12.026, 1.591], [9.331, 5.669, 9.708], [5.967, 4.002, 0.069], [11.242, 0.257, 8.952], [2.385, 0.493, 7.679], [1.83, 1.322, 5.294], [12.67, 10.121, 8.756], [9.661, 10.056, 12.774], [11.369, 11.523, 1.54], [5.856, 10.619, 6.952], [2.066, 4.942, 9.195], [10.377, 2.93, 9.059], [1.62, 8.661, 3.437], [9.649, 7.688, 0.879], [0.906, 7.679, 9.103], [4.863, 7.424, 3.021], [9.358, 7.031, 5.364], [7.54, 1.181, 0.234], [7.723, 6.064, 7.318], [10.392, 2.701, 3.817]], "Zr": [[0.562, 5.957, 2.151], [8.079, 4.222, 4.998], [0.775, 7.115, 11.938], [12.599, 12.227, 6.48], [9.933, 10.586, 9.706], [12.23, 8.684, 1.323], [5.324, 9.454, 10.42], [1.602, 10.835, 1.324], [3.321, 5.385, 1.162], [10.084, 12.481, 4.206], [5.267, 5.826, 5.567], [11.128, 5.255, 12.662], [12.163, 7.235, 4.687], [7.783, 1.362, 3.713], [8.029, 8.334, 11.015], [10.393, 1.427, 1.284], [3.884, 8.973, 5.531], [7.768, 6.634, 2.81], [5.484, 7.923, 7.924], [6.839, 8.448, 5.073], [2.169, 9.875, 11.014], [10.529, 5.553, 2.917], [12.192, 10.364, 3.992], [2.698, 3.246, 3.306], [1.251, 4.269, 12.046], [9.025, 11.609, 6.868], [7.696, 3.363, 8.156], [5.271, 2.703, 5.192], [3.987, 0.007, 12.307], [5.649, 4.633, 2.86], [12.277, 10.746, 11.717], [2.968, 0.278, 2.555], [0.89, 8.765, 6.328], [5.796, 2.204, 10.624], [5.318, 1.884, 2.025], [0.042, 3.697, 4.905], [8.383, 3.6, 1.776], [2.441, 6.073, 4.509], [0.156, 2.46, 7.982], [7.084, 11.491, 11.836], [10.098, 1.713, 6.504], [4.544, 12.29, 9.352], [8.948, 3.149, 11.501], [10.49, 4.71, 6.765], [10.006, 12.781, 11.879], [6.912, 11.362, 4.184], [2.675, 3.666, 6.66], [8.154, 5.764, 12.489], [11.019, 7.408, 7.942], [4.32, 12.635, 5.628], [4.189, 10.258, 2.969], [4.891, 4.686, 8.357], [11.087, 7.985, 10.939], [1.1, 12.506, 10.005], [7.059, 9.321, 1.492], [3.481, 7.191, 10.406], [8.418, 0.829, 9.6], [8.27, 8.801, 7.924], [2.684, 2.184, 9.963], [5.53, 7.084, 0.063], [12.711, 0.68, 3.417], [0.656, 0.584, 0.301], [9.499, 9.262, 3.331], [6.461, 5.841, 10.187], [3.127, 2.543, 0.147], [12.128, 5.108, 9.773], [12.637, 3.214, 1.828], [2.817, 10.243, 7.974], [6.993, 0.608, 6.806], [2.853, 8.179, 0.886], [12.113, 2.135, 11.164], [10.741, 9.557, 6.276]]}}, "run_times": ["tight r²SCAN relaxation in our DFT code, 6 runs (100 atoms): 19 to 41 s each on 16 vCPUs (AMD EPYC).", "r²SCAN relaxations in our DFT code at a strain of each sign, 24 runs (100 atoms): 38 to 158 s each on 16 vCPUs (AMD EPYC, Intel Xeon)."]}